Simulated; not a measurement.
{"formula": "Sr2Ir3CuAs4", "space_group": "P-4m2", "property": "electric field gradients and quadrupole couplings", "method": {"name": "r²SCAN", "program": "dft", "known_error": "These runs use's own PAW data, which differ from the ground state's."}, "notes": ["The gradients are for atoms at rest. Vzz is the tensor's principal value of largest size. A coupling is the size of eQVzz/h, for the isotope's tabulated quadrupole moment Q (Stone, IAEA, INDC(NDS)-0833, 2021). A site's number counts its element's sites in the structure's order.", "Spin–orbit coupling is left out, which can move the gradients at and beside Ir. In our tests it moved some heavy elements' by next to nothing, and Bi's in Bi₂Se₃ by over half."], "caution": "Some of these results are doubtful; see the notes after them.", "values": {"sites": {"Sr": {"Vzz_1e21_V_per_m2": -1.3, "asymmetry": 0.47, "isotope": "87Sr", "quadrupole_coupling_size_MHz": 9.59, "highest_NQR_line_MHz": 1.57}, "Ir1": {"Vzz_1e21_V_per_m2": 1.13, "asymmetry": 0.0, "Vzz_axis": "along c", "isotope": "191Ir", "quadrupole_coupling_size_MHz": 22.3, "highest_NQR_line_MHz": 11.2}, "Ir2": {"Vzz_1e21_V_per_m2": -5.27, "asymmetry": 0.03, "Vzz_axis": "along c (towards a neighbouring As)", "isotope": "191Ir", "quadrupole_coupling_size_MHz": 104, "highest_NQR_line_MHz": 52.0}, "Cu": {"Vzz_1e21_V_per_m2": 1.76, "asymmetry": 0.0, "isotope": "63Cu", "quadrupole_coupling_size_MHz": 9.38, "highest_NQR_line_MHz": 4.69}, "As1": {"Vzz_1e21_V_per_m2": -7.57, "asymmetry": 0.0, "isotope": "75As", "quadrupole_coupling_size_MHz": 56.9, "highest_NQR_line_MHz": 28.5}, "As2": {"Vzz_1e21_V_per_m2": -7.12, "asymmetry": 0.0, "isotope": "75As", "quadrupole_coupling_size_MHz": 53.5, "highest_NQR_line_MHz": 26.8}, "As3": {"Vzz_1e21_V_per_m2": -1.82, "asymmetry": 0.81, "isotope": "75As", "quadrupole_coupling_size_MHz": 13.7, "highest_NQR_line_MHz": 7.55}}}, "structure": {"cell": {"a": 4.4, "c": 9.789}, "sites": [["Sr", "2g", 0, 0.5, 0.2526], ["Ir", "1a", 0, 0, 0], ["Ir", "2g", 0, 0.5, 0.6139], ["Cu", "1b", 0.5, 0.5, 0], ["As", "1c", 0.5, 0.5, 0.5], ["As", "1d", 0, 0, 0.5], ["As", "2g", 0, 0.5, 0.8694]], "relaxed_in": "r²SCAN", "starting_structure": "a calculated one from the Alexandria database"}, "ground_state": {"method": "r²SCAN", "program": "dft", "energy_above_hull_meV_per_atom": 106, "magnetic_order": "none"}, "notes_on_the_results": {"notes": ["By Löwdin's projections in the DFT code, Ir1's d orbitals hold 8.19 electrons, and dxy + dx²−y² − (dxz + dyz)/2 − dz² is −0.13, with z along the axis of Vzz; Ir2's d orbitals hold 8.10 electrons, and dxy + dx²−y² − (dxz + dyz)/2 − dz² is −0.17, with z along the axis of Vzz. These counts move charge from anions to cations, so they compare only between sites with like neighbours, and to about 0.03 electron. A positive imbalance makes Vzz more positive, but uneven p orbitals, which aren't counted, often outweigh it.", "The gradient at Ir1 and Ir2 is less sure than the known error says.", "At Sr, Cu, As1, As2 and As3, a coarser mesh of k-points may change the gradient by up to a quarter, or by 0.04 × 10²¹ V/m² where it is small.", "Where the asymmetry is near 1, Vzz's sign and axis say little."]}, "run_times": {"this_property": ["r²SCAN single point with electric field gradients (10 atoms, 2,028 k-points): 5.1 min on 4 vCPUs (Intel Xeon).", "r²SCAN single point with electric field gradients on a coarser k-mesh as a check (10 atoms, 968 k-points): 58 s on 4 vCPUs (Intel Xeon).", "r²SCAN single point (10 atoms, 486 k-points): 53 s on 4 vCPUs (AMD EPYC).", "Together these used 28 vCPU-minutes."]}}